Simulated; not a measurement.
{"reaction": "FeCp2 → FeCp + Cp", "what": "Loss of Cp from bis(cyclopentadienyl)iron as a radical, in the gas", "ligands": {"Cp": "cyclopentadienyl"}, "about": "Each species is calculated as one uncharged molecule in vacuum, in its lowest form found, whatever its form in a real solid, liquid or vapour. Molecules are chosen to fill series, and some have never been made.", "series": ["Loss of Cp from MCp2 as a radical, in the gas", "Loss of X from FeX2 as a radical, in the gas"], "method": {"program": "The DFT code, in Gaussian basis sets, with all electrons and scalar relativity (X2C).", "structures": "Shapes, conformers and spins were searched with the learned potential OrbMol-v2. The lowest few of each spin were then relaxed in PBE0-D3(BJ), which also gave the harmonic vibrations. That used x2c-TZVPPall on C and H, and the energies' basis on other atoms.", "energies": "Single points on those structures, each with a search for lower electronic states, in x2c-TZVPPall (quadruple zeta from K on) with added diffuse functions, and with no counterpoise correction. Open shells are unrestricted, and so is a singlet where that lowers it. Each species has the spin that is lowest in ωB97M-V, which is the main method. ωB97M(2) is a double hybrid. Its second-order term can fail badly for a partly filled d shell, above all in the first row.", "CCSD(T)": "On restricted Hartree–Fock orbitals, in x2c-TZVPPall, plus MP2's change on going to x2c-QZVPPall with added diffuse functions. Hf to Hg instead have cc-pwCVTZ-PP and cc-pwCVQZ-PP, with core potentials. The valence is correlated, with any shells just under it, and the rest is frozen. It isn't extrapolated to a complete basis.", "thermal_terms": "An ideal gas at 1 bar, of rigid rotors with PBE0-D3(BJ)'s unscaled harmonic vibrations. The entropy of modes under about 100 cm⁻¹ is damped by Grimme's formula. Only one conformer counts, so entropies and free energies of floppy molecules are rough. All the methods share these terms, and the spin–orbit shift.", "charges_and_bond_orders": "Intrinsic charges and spin populations come from the DFT code's own form of intrinsic atomic orbitals, and bond orders are Wiberg–Mayer indices in similar orbitals.", "spin_orbit_coupling": "Only degenerate radicals' first-order lowering is counted, from their PBE0 orbitals, or for a free atom from the DFT code's built-in PBE atom."}, "check_against_measurements": "This reaction counts as unchecked, as the check had too few cases like it. On 30 measured transition metals' bond enthalpies (nearly all to F, Cl or methyl, and none of them to Zr or Hf), ωB97M-V is off by a mean of 18 kJ/mol (4.8%), and passes the marks that were set beforehand.", "check_of_the_search": "Of 139 random reactions that were searched again, with 2.5 times the effort and other random starts, 0 of 263 species and 2 of 32 saddles came out over 4 kJ/mol lower. The largest fall in a barrier was 41 kJ/mol (13%). The reaction enthalpies moved by a mean of 0.1 kJ/mol (0.04%). That leaves out 1 whose repeat hadn't ended.", "doubts": ["Some of these results are doubtful; see the notes after them."], "products_less_reactants": {"enthalpy_at_298_K_kJ_per_mol": {"ωB97M-V": 421.0, "PBE0-D3(BJ)": 383.6, "r²SCAN-D4": 451.3, "ωB97M(2)": 619.9, "CCSD(T)": 487.9}, "agreement": "The 5 values agree on its sign. They span 236 kJ/mol, or 56% of ωB97M-V's.", "its_parts_kJ_per_mol": {"ωB97M-V electronic energy": 441.7, "spin–orbit shift": -4.5, "PBE0-D3(BJ) zero-point energy": -25.6, "heating to 298 K": 9.3}, "PBE0-D3(BJ)_entropy_at_298_K_J_per_mol_K": 257, "ωB97M-V_Gibbs_energy_at_1_bar_kJ_per_mol": {"298 K": 344, "500 K": 293, "700 K": 242}, "D3(BJ)_dispersion's_part_of_PBE0's_value_kJ_per_mol": 16.1}, "the_broken_bond_in_PBE0-D3(BJ)": {"ligand": "Cp", "binds": "by 5 of its 5 possible donor atoms", "distances_Å": {"Fe–C": [2.036, 2.036, 2.036, 2.036, 2.036]}, "sum_of_those_bonds'_orders": 1.66, "ligand's_intrinsic_charge_e": -0.4, "ligand's_Bader_charge_e": -0.39, "electronic_energy_to_part_the_unrelaxed_fragments_kJ_per_mol": 500, "their_relaxation_afterwards_kJ_per_mol": {"the rest": -76, "the ligand": -19}}, "ceilings_on_the_rate": {"method": "A rough ceiling, as no path was searched: the equilibrium constant, times the rate at which the two products would rejoin if every collision of hard spheres 5 Å across did so, and at most kT/h. A barrier to rejoining, a change of spin or the need to line up makes the real rate lower, perhaps by powers of ten. It's the forward rate alone, in the high-pressure limit, so a small molecule at a reactor's pressure can be far slower, and a surface far faster. The rates aren't checked against measurements, and an error of 10 kJ/mol changes one 8-fold at 300 °C. The methods share their entropies, whose error can be tenfold too, and isn't in the spread.", "200 °C": {"log10_of_the_rate_per_s": {"PBE0-D3(BJ)": -19.2, "r²SCAN-D4": -26.7, "ωB97M(2)": -45.3, "CCSD(T)": -30.7}, "spread_across_methods_in_powers_of_ten": 26.1, "in_ωB97M-V": {"set_by": "the products' parting", "ΔH_kJ_per_mol": 422}}, "300 °C": {"log10_of_the_rate_per_s": {"PBE0-D3(BJ)": -11.8, "r²SCAN-D4": -18.0, "ωB97M(2)": -33.4, "CCSD(T)": -21.3}, "spread_across_methods_in_powers_of_ten": 21.5, "in_ωB97M-V": {"set_by": "the products' parting", "ΔH_kJ_per_mol": 422, "log10_of_the_prefactor_of_exp(−ΔH/RT)_per_s": 23.2}}, "400 °C": {"log10_of_the_rate_per_s": {"PBE0-D3(BJ)": -6.7, "r²SCAN-D4": -11.9, "ωB97M(2)": -25.0, "CCSD(T)": -14.8}, "spread_across_methods_in_powers_of_ten": 18.3, "in_ωB97M-V": {"set_by": "the products' parting", "ΔH_kJ_per_mol": 422, "log10_of_the_prefactor_of_exp(−ΔH/RT)_per_s": 23.1}}}, "species": [{"species": "FeCp2", "name": "bis(cyclopentadienyl)iron", "formula": "C10H10Fe", "spin": "singlet", "spins_tried": ["singlet", "triplet", "quintet"], "starts_relaxed": {"by the learned potential": 74, "by DFT, until clearly higher": 3}, "in_PBE0-D3(BJ)": {"bonds_to_the_centre": [{"ligand": "Cp", "count": 2, "binds": "by 5 of its 5 possible donor atoms", "distances_Å": {"Fe–C": [2.036, 2.036, 2.036, 2.036, 2.036]}, "sum_of_those_bonds'_orders": 1.66, "ligand's_intrinsic_charge_e": -0.4}], "angles_degrees": {"Cp–Fe–Cp": [180]}, "centre's_charge_e": {"intrinsic": 0.8, "Bader": 0.79}, "dipole_moment_D": 0.0, "highest_filled_level_eV": -5.87, "orbital_gap_eV": 5.73, "zero_point_energy_kJ_per_mol": 448.4, "entropy_at_298_K_J_per_mol_K": 355, "strongest_harmonic_infrared_bands_[cm⁻¹,km/mol]": [[492, 24], [515, 56], [842, 80], [1033, 38], [3259, 30]], "atoms_Å": "Fe 0.000 0.000 0.000; C -1.114 1.314 -1.085; C -0.891 0.123 -1.826; C 0.511 -0.048 -1.970; C 1.156 1.036 -1.317; C 0.151 1.878 -0.770; H -2.074 1.705 -0.786; H -1.653 -0.548 -2.189; H 1.001 -0.874 -2.462; H 2.221 1.178 -1.227; H 0.320 2.772 -0.191; C 0.575 -1.775 0.815; C -0.825 -1.590 0.966; C -1.033 -0.398 1.708; C 0.238 0.155 2.016; C 1.232 -0.696 1.463; H 1.053 -2.577 0.276; H -1.596 -2.228 0.562; H -1.989 0.030 1.967; H 0.417 1.076 2.548; H 2.298 -0.535 1.503"}}, {"species": "FeCp", "name": "(cyclopentadienyl)iron", "formula": "C5H5Fe", "spin": "sextet", "⟨S²⟩_in_ωB97M-V": 8.759, "spins_tried": ["doublet", "quartet", "sextet"], "electronic_energies_of_other_low_spins_over_this_one_kJ_per_mol": {"quartet": {"ωB97M-V": 6.7, "PBE0-D3(BJ)": 36.3, "r²SCAN-D4": 30.8, "ωB97M(2)": 8.4}}, "starts_relaxed": {"by the learned potential": 58, "by DFT, until clearly higher": 3}, "in_PBE0-D3(BJ)": {"bonds_to_the_centre": [{"ligand": "Cp", "count": 1, "binds": "by 5 of its 5 possible donor atoms", "distances_Å": {"Fe–C": [2.26, 2.267, 2.302, 2.313, 2.336]}, "sum_of_those_bonds'_orders": 0.81, "ligand's_intrinsic_charge_e": -0.71}], "centre's_charge_e": {"intrinsic": 0.71, "Bader": 0.52}, "centre's_intrinsic_spin_population": 4.68, "dipole_moment_D": 0.76, "highest_filled_level_eV": -4.91, "orbital_gap_eV": 2.99, "zero_point_energy_kJ_per_mol": 217.5, "entropy_at_298_K_J_per_mol_K": 327, "strongest_harmonic_infrared_bands_[cm⁻¹,km/mol]": [[304, 25], [800, 11], [809, 171], [1030, 31], [1471, 6]], "atoms_Å": "Fe 0.000 0.000 0.000; C -1.307 -1.788 -0.741; C -1.352 -0.756 -1.703; C -1.938 0.383 -1.099; C -2.253 0.049 0.243; C -1.861 -1.294 0.460; H -0.897 -2.776 -0.889; H -0.994 -0.821 -2.719; H -2.122 1.332 -1.577; H -2.718 0.700 0.968; H -1.957 -1.840 1.386"}}, {"species": "Cp", "name": "cyclopentadienyl radical", "formula": "C5H5", "smiles": "[CH]1C=CC=C1", "spin": "doublet", "⟨S²⟩_in_ωB97M-V": 0.767}], "notes_on_the_results": {"doubts": ["ωB97M-V's reaction energy is 67 kJ/mol below CCSD(T)'s 509 (both electronic), so the main value is unsure.", "The reaction energy by ωB97M(2) lies 169 kJ/mol outside the range of ωB97M-V, PBE0-D3(BJ) and r²SCAN-D4. Either side may be wrong, as where one determinant describes a species badly.", "In ωB97M-V the quartet of FeCp is only 7 kJ/mol higher, which is too little to be sure of its spin.", "CCSD(T) is unsure for FeCp2, whose T1 diagnostic is 0.045."]}, "run_times": ["search over shapes, conformers and spins, with the learned potential OrbMol-v2, 3 runs (10 to 21 atoms): 20 to 217 s each on 4 vCPUs (AMD EPYC).", "PBE0-D3(BJ) relaxations and vibrations, in the DFT code (21 atoms): 728 s on 8 vCPUs (AMD EPYC).", "single points in four functionals, with PBE0's charges and bond orders, in the DFT code, 2 runs (21 atoms): 1,392 to 1,545 s each on 8 vCPUs (AMD EPYC, Intel Xeon).", "PBE0-D3(BJ) relaxation along soft imaginary modes, and vibrations, in the DFT code (21 atoms): 861 s on 8 vCPUs (Intel Xeon).", "PBE0-D3(BJ) relaxations and vibrations, in the DFT code, 2 runs (10 to 11 atoms): 28 to 838 s each on 4 vCPUs (AMD EPYC).", "single points in four functionals, with PBE0's charges and bond orders, in the DFT code, 3 runs (10 to 11 atoms): 54 to 561 s each on 4 vCPUs (AMD EPYC).", "PBE0-D3(BJ) relaxation along soft imaginary modes, and vibrations, in the DFT code (10 atoms): 106 s on 4 vCPUs (Intel Xeon).", "CCSD(T) in a triple-zeta basis, and MP2 in a quadruple-zeta one, in the DFT code (21 atoms): 33 s on one H100.", "CCSD(T) in a triple-zeta basis, and MP2 in a quadruple-zeta one, in the DFT code (11 atoms): 831 s on 16 vCPUs (AMD EPYC).", "CCSD(T) in a triple-zeta basis, and MP2 in a quadruple-zeta one, in the DFT code (10 atoms): 66 s on 8 vCPUs (AMD EPYC).", "PBE0-D3(BJ) single points of the two unrelaxed fragments, in the DFT code (11 atoms): 47 s on 8 vCPUs (Intel Xeon)."]}